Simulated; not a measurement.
{"formula": "LaCuSnS3", "space_group": "P2_1/m", "property": "electric field gradients and quadrupole couplings", "method": {"name": "r²SCAN", "program": "dft", "known_error": "In our tests on 74 crystals, 83 quadrupole couplings of various elements lay typically 10% from the measured ones, and within 25% four times in five, though small ones can be far off."}, "notes": ["The gradients are for atoms at rest. Vzz is the tensor's principal value of largest size. A coupling is the size of eQVzz/h, for the isotope's tabulated quadrupole moment Q (Stone, IAEA, INDC(NDS)-0833, 2021). A site's number counts its element's sites in the structure's order.", "Spin–orbit coupling is left out, which can move the gradients at and beside Sn. In our tests it moved some heavy elements' by next to nothing, and Bi's in Bi₂Se₃ by over half.", "The remaining notes are on the crystal's structure and ground state.", "r²SCAN puts Cu's and Ag's filled d levels too high, so such a compound's gap is typically 0.6 to 1.1 eV too narrow, and can close."], "caution": "Some of these results are doubtful; see the notes after them.", "structure": {"cell": {"a": 8.456, "b": 4.013, "c": 8.583, "beta": 99.42}, "sites": [["La", "2e", 0.1612, 0.25, 0.1914], ["Cu", "2e", 0.5839, 0.25, 0.5761], ["Sn", "2e", 0.6672, 0.25, 0.2013], ["S", "2e", 0.0912, 0.25, 0.8424], ["S", "2e", 0.3029, 0.25, 0.5063], ["S", "2e", 0.608, 0.25, 0.8624]], "relaxed_in": "r²SCAN", "starting_structure": "a calculated one from the Open Quantum Materials Database"}, "values": {"sites": {"La": {"Vzz_1e21_V_per_m2": -8.22, "asymmetry": 0.26, "isotope": "139La", "quadrupole_coupling_size_MHz": 41.0, "highest_NQR_line_MHz": 8.72}, "Cu": {"Vzz_1e21_V_per_m2": 3.58, "asymmetry": 0.25, "Vzz_axis": "towards a neighbouring S", "isotope": "63Cu", "quadrupole_coupling_size_MHz": 19.1, "highest_NQR_line_MHz": 9.63}, "Sn": {"Vzz_1e21_V_per_m2": -2.84, "asymmetry": 0.25}, "S1": {"Vzz_1e21_V_per_m2": -4.6, "asymmetry": 0.18, "isotope": "33S", "quadrupole_coupling_size_MHz": 7.71, "highest_NQR_line_MHz": 3.88}, "S2": {"Vzz_1e21_V_per_m2": -4.99, "asymmetry": 0.99, "isotope": "33S", "quadrupole_coupling_size_MHz": 8.38, "highest_NQR_line_MHz": 4.83}, "S3": {"Vzz_1e21_V_per_m2": 4.88, "asymmetry": 0.45, "isotope": "33S", "quadrupole_coupling_size_MHz": 8.19, "highest_NQR_line_MHz": 4.23}}}, "ground_state": {"method": "r²SCAN", "program": "dft", "energy_above_hull_meV_per_atom": 130, "magnetic_order": "none"}, "notes_on_the_results": {"notes": ["By Löwdin's projections, Cu's d orbitals hold 9.77 electrons, and dxy + dx²−y² − (dxz + dyz)/2 − dz² is +0.01, with z along the axis of Vzz. These counts move charge from anions to cations, so they compare only between sites with like neighbours, and to about 0.03 electron. A positive imbalance makes Vzz more positive, but uneven p orbitals, which aren't counted, often outweigh it.", "Where the asymmetry is near 1, Vzz's sign and axis say little.", "The remaining notes are on the crystal's structure and ground state.", "The crystal's relaxation moved far from the starting structure."]}, "run_times": {"this_property": ["r²SCAN single point with electric field gradients (12 atoms, 150 k-points): 15 s on 4 vCPUs (AMD EPYC).", "r²SCAN single point (12 atoms, 150 k-points): 69 s on 4 vCPUs (Intel Xeon).", "Together these used 5.6 vCPU-minutes."]}}